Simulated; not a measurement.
{"film": "amorphous In–Ga–Zn oxide (In:Ga:Zn = 10:1:1)", "defect": "one H in an oxygen vacancy", "method": "Plane-wave PAW DFT in VASP 6.6.1, with the potentials In_d, Ga_d_GW, Zn, O and H, at 450 eV, in a periodic amorphous cell of about 72 metal atoms, made self-consistent at the one k-point (¼, ¼, ¼). Each run begins with a rough one in PBEsol, which in a charged cell gives a BRMIX warning, as it starts from neutral atoms. Every run is a single point at a structure that r²SCAN relaxed in our DFT code, in a cell that a learned potential had quenched. A defect's structure is a minimum from a search about one site. It needn't be the lowest there, nor its charge the stable one. The cell has one defect for about 100 O, and a uniform background cancels any charge. Its O are matched to the perfect film's by the least movement, which also names any vacant site, and a distance from the defect is from the nearest of that site and its H. r²SCAN and LAK are meta-GGAs, and HSE06 is a screened hybrid. A shift is a core electron's binding energy, as XPS sees it, less its element's mean in the perfect cell. An initial-state shift has no hole, and is that of the depth of r²SCAN's 1s level, for the metals too. A shift with the hole comes from the cost in total energy of taking an electron from one atom's O 1s, In 3d, Ga 2p or Zn 2p shell and out of the cell, while the valence electrons relax, without spin, and the atoms and the other core electrons are held. That cost less the 1s level's depth is set against its mean over eight O, or two atoms of that metal, drawn at random from the perfect cell, and the difference is added to the initial-state shift. A defect's cell is aligned with the perfect one on the levels of the half of the atoms that lie furthest from the defect. The atoms described are any hydroxyl's O, the nearest metal to any H on metal and, where electrons are trapped, the nearby metal or pair of metals whose spheres gain most s electrons in r²SCAN. Beside an H, those must also match the metals that hold the electrons in our DFT code. If that leaves no O or no metal, the most changed one is added, which is that within 4 Å whose 1s level the defect moves most, up or down. In, Ga and Zn count as bonded to O within 2.65, 2.35 and 2.5 Å, and to H within 2.45, 2.2 and 2.25, and H to O within 1.3.", "film's_making": "The film is modelled by 7 cubic, periodic and stoichiometric cells of 177 atoms, with no surface and no hydrogen of their own. A learned potential cooled each from a melt, at 30 K/ps from 1,900 to 700 K, at no pressure. Most compositions were cooled more slowly, but those like this one then tend to crystallise. 1 more of this film's cells was dropped for beginning to crystallise. r²SCAN relaxed the cells to zero pressure, though a cube keeps a shear stress of about 1 GPa, and aged them: it put a vacancy (neutral, and +2) or a proton at each O, or a hydride beside each metal atom, relaxed, undid that and relaxed again, and kept any form that was over 0.04 eV lower with no O–O or metal–metal bond. A wider search can still find lower ones. A sputtered or ALD film isn't made so, and its structure may differ.", "known_errors": "An initial-state shift can have the wrong sign beside a defect: in our first 450 or so defects, r²SCAN's hole added 0.4 to 1.0 eV at a hydroxyl, and took 0.3 to 1.0 eV from a metal with trapped electrons, 0.2 ± 0.1 from a hydride's metal and 0.1 ± 0.2 from an O beside a vacancy. Beside a charged defect that was alone, with no free carriers, the shifts would be roughly 0.2 eV higher for each positive charge and lower for each negative one, which can be 100% of them, and that isn't added. The few drawn atoms leave the zero of the shifts with a hole unsure by about 0.04 eV, or 8% of a shift of 0.5 eV. In five defects' cells, a cutoff of 600 eV or four k-points moved r²SCAN's shifts by at most 0.01 eV, or 2% of their mean size. Between gases, such shifts were within about 5% of those of PySCF with all electrons, though each metal had only two or three gases. No larger cell was tried, and no second code has repeated a film.", "lab_check": "Against hydroxyls' measured O 1s shifts in eight crystalline hydroxides and oxyhydroxides, r²SCAN's were 14% (0.16 eV) off on average, mostly too small, which passes our bar of 25%. LAK's and HSE06's were 12% off. In amorphous InGaZnO₄, ZnGa₂O₄ and ZnAl₂O₄, seven separations of O 1s from a metal's line, less the same in that metal's own oxide, were 92% (0.23 eV) off in r²SCAN, which misses that bar, though the sources themselves scatter by 0.1 to 0.3 eV. The shifts of metal–metal bonds in GaSe and InSe had the right sign and were 33% too small, but are too few for a test. No shift at a vacancy or a hydride was checked.", "series": "XPS shifts: single H atoms in oxygen vacancies in amorphous In–Ga–Zn oxide (In:Ga:Zn = 10:1:1)", "cell": {"name": "cell 3, site 150, from a later search", "atoms_with_no_defect": "In60 Ga6 Zn6 O105", "side_Å": 13.24, "film's_density_g/cm³": 6.57}, "charge": "−1", "hydrogen_is": "H on metal", "metals_about_the_vacant_site_in_the_perfect_film": "In3Zn", "atoms_within_4_Å_of_the_defect_or_described_below,_by_their_numbers_in_this_cell,_xyz_in_Å": "the vacant site: -1.98 0.12 -0.72; H 176: 0.00 0.00 0.00; In 26: -1.59 -1.20 0.18; In 13: -3.72 0.53 -0.82; In 34: 1.61 0.40 -0.91; Zn 70: -2.02 -0.48 -3.06; O 156: 0.11 -0.02 -2.57; O 78: -1.11 -0.88 2.26; O 158: -0.22 2.35 1.31; O 140: 2.48 0.27 1.02; O 124: -3.15 2.43 0.17; In 19: -1.04 2.74 -0.52; O 118: -1.67 2.35 -2.47; O 74: -0.57 -2.80 -0.64; O 82: -3.94 -0.95 -2.64; O 162: 0.97 2.44 -1.42; In 21: -1.38 1.15 2.54; O 136: 2.29 -1.48 -1.64; In 30: 1.77 1.94 2.08; O 76: 1.61 -2.63 1.45; O 153: -5.11 -0.27 0.68; O 110: -1.40 -2.35 -3.18; O 127: -3.16 -2.61 1.20; O 146: -4.97 1.60 -2.18; In 53: 0.32 -2.14 3.10; In 4: 0.71 -1.92 -3.19; O 147: -3.51 0.68 2.71; In 57: 0.16 1.82 -3.52; O 98: -1.55 0.61 -4.63; O 121: 0.48 1.25 3.76", "about_this_form": ["In r²SCAN this form's highest filled level lies over the conduction edge or within 0.3 eV of it, so in a larger cell the band may take its electrons.", "Its H is bonded as at charge +1, and metals nearby trap the two further electrons. Except in Ga-rich films with no In, such forms nearly always lie over their site's form at +1 in HSE06, even with the Fermi level at the conduction edge."], "atoms": [{"line": "O 1s of atom 127", "is": "the most changed O within 4 Å", "neighbours_(and_how_many_O_each_metal_has)": "Zn at 1.92 Å (5 O), In at 2.08 Å (5 O), In at 2.33 Å (6 O), In at 2.34 Å (3 O)", "from_the_defect_Å": 3.54, "in_the_perfect_film": "Zn at 1.95 Å (5 O), In at 2.10 Å (4 O), In at 2.12 Å (6 O), In at 2.43 Å (6 O)", "moved_from_there_Å": 0.19, "initial-state_shift_in_r²SCAN_eV": -0.23, "of_which_the_change_from_the_perfect_film_eV": -0.4, "shift_with_the_hole_eV": {"r²SCAN": -0.39, "LAK": -0.44, "HSE06": -0.43}}, {"line": "In 3d of atom 34", "is": "the nearest metal to an H on metal", "neighbours": "O at 2.12, 2.13, 2.19, 2.28 and 2.35 Å; H at 1.90 Å; nearest metal In at 3.30 Å", "from_the_defect_Å": 1.9, "in_the_perfect_film": "O at 2.08, 2.14, 2.16, 2.16 and 2.16 Å; nearest metal In at 3.28 Å", "moved_from_there_Å": 0.31, "initial-state_shift_in_r²SCAN_eV": -0.17, "of_which_the_change_from_the_perfect_film_eV": -0.09, "shift_with_the_hole_eV": {"r²SCAN": -0.38, "LAK": -0.4, "HSE06": -0.4}}, {"line": "In 3d of atom 13", "is": "a metal with a share of the trapped electrons", "neighbours": "O at 2.14, 2.20, 2.22 and 2.35 Å; nearest metal In at 2.92 Å", "from_the_defect_Å": 1.78, "in_the_perfect_film": "O at 2.10, 2.11, 2.14, 2.16 and 2.26 Å; nearest metal Zn at 3.00 Å", "moved_from_there_Å": 0.34, "s_electrons_gained_in_r²SCAN": 0.1, "initial-state_shift_in_r²SCAN_eV": 0.31, "of_which_the_change_from_the_perfect_film_eV": 0.39, "shift_with_the_hole_eV": {"r²SCAN": -0.25, "LAK": -0.26, "HSE06": -0.28}}, {"line": "In 3d of atom 26", "is": "a metal with a share of the trapped electrons", "neighbours": "O at 2.07, 2.15 and 2.34 Å; H at 2.00 Å; nearest metal In at 2.92 Å", "from_the_defect_Å": 1.66, "in_the_perfect_film": "O at 2.03, 2.05, 2.08 and 2.10 Å; nearest metal In at 3.37 Å", "moved_from_there_Å": 0.42, "s_electrons_gained_in_r²SCAN": 0.09, "initial-state_shift_in_r²SCAN_eV": 0.23, "of_which_the_change_from_the_perfect_film_eV": 0.18, "shift_with_the_hole_eV": {"r²SCAN": -0.44, "LAK": -0.5, "HSE06": -0.45}}], "other_atoms_within_4_Å": {"columns": "the atom (and its neighbours), its distance from the defect in Å, its initial-state shift in r²SCAN, and the change in that from the perfect film, in eV", "rows": ["Zn 70 (4 O, was 5 O) 2.41 0.54 0.58", "O 156 (In3Zn) 2.58 -0.27 -0.06", "O 78 (In3) 2.67 0.04 0.03", "O 158 (In3) 2.70 0.08 0.09", "O 140 (In3) 2.70 -0.45 -0.22", "O 124 (In2Ga) 2.74 -0.03 0.10", "In 19 (5 O, was 6 O) 2.79 -0.01 0.15", "O 118 (In3) 2.85 -0.30 0.14", "O 74 (In3) 2.93 -0.28 -0.20", "O 82 (In3Zn) 2.94 -0.10 0.18", "O 162 (In4) 2.98 0.15 0.10", "In 21 (5 O) 3.11 0.24 0.42", "O 136 (In4) 3.18 0.12 0.07", "In 30 (6 O) 3.35 0.01 0.06", "O 76 (In3) 3.41 -0.72 0.09", "O 153 (In3Ga) 3.45 0.15 -0.16", "O 110 (In2Zn2) 3.53 0.03 0.05", "O 146 (In3) 3.63 -0.64 0.03", "In 53 (5 O) 3.78 0.19 0.07", "In 4 (5 O) 3.79 -0.20 0.02", "O 147 (In4, was In3) 3.80 0.26 0.26", "In 57 (6 O) 3.91 0.16 0.07", "O 98 (In3Zn) 3.96 0.30 0.12", "O 121 (In3Ga) 3.99 0.21 0.04"]}, "initial-state_shifts_in_r²SCAN_of_the_cell's_104_O": {"mean_change_from_the_perfect_film_of_the_18_within_4_Å_eV": 0.01, "greatest_eV": {"here": 1.21, "at_the_same_sites_in_the_perfect_film": 1.23}, "number_over_+0.8_eV": {"here": 1, "at_the_same_sites_in_the_perfect_film": 1}}, "rough_addition_to_the_shifts_beside_the_defect_if_it_were_alone,_with_no_background_or_free_carriers,_as_a_point_charge_in_the_film's_calculated_static_permittivity_eV": -0.17, "mean_seconds_for_one_hole_on_16_vCPUs,_with_the_last_two_starting_from_r²SCAN's_orbitals": {"the start in PBEsol": 226, "r²SCAN": 364, "LAK": 533, "HSE06": 2415}, "run_times": ["r²SCAN ground state, with core levels and field gradients, in VASP, 2 runs (177 atoms): 698 to 783 s each on 16 vCPUs (AMD EPYC).", "single points with a core hole in r²SCAN, then LAK, then HSE06, in VASP, 4 runs (177 atoms): 2,766 to 3,967 s each on 16 vCPUs (AMD EPYC, Intel Xeon).", "LAK ground state, with core levels and field gradients, in VASP (177 atoms): 1,174 s on 16 vCPUs (AMD EPYC).", "HSE06 ground state, with core levels and field gradients, in VASP (177 atoms): 3,591 s on 16 vCPUs (AMD EPYC)."]}